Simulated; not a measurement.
{"formula": "LaPdF6", "space_group": "P-1", "property": "effective masses", "method": {"name": "r²SCAN without spin–orbit coupling or phonons, as the bare bands' conductivity masses, averaged over each edge's carriers at 300 K", "program": "The DFT code and BoltzTraP2 26.3.1"}, "notes": ["A carrier's mass is the harmonic mean over directions.", "The distance to the next band is the least at one k-point, among the states within 0.1 eV of the edge.", "The moments are held in their order, which a real crystal may have lost at 300 K. Another order, even of nearly the same energy, can halve or double a heavy mass.", "Values are capped at 50 mₑ. A heavier mass is only rough, and the interpolation's noise can make it far too light.", "The remaining notes are on the crystal's structure and ground state.", "r²SCAN can choose the wrong magnetic order, or give one to a crystal that really has none."], "caution": "Some of these results are doubtful; see the notes after them.", "structure": {"cell": {"a": 4.288, "b": 4.801, "c": 5.583, "alpha": 80.09, "beta": 73.48, "gamma": 89.87}, "sites": [["La", "1a", 0, 0, 0], ["Pd", "1h", 0.5, 0.5, 0.5], ["F", "2i", 0.1421, 0.6061, 0.772], ["F", "2i", 0.2223, 0.1691, 0.5341], ["F", "2i", 0.4336, 0.7698, 0.1549]], "relaxed_in": "r²SCAN", "starting_structure": "a calculated one from the Alexandria database"}, "values": {"electron_mass_mₑ": 6.9, "electron_masses_by_direction_mₑ": {"at 4° from [110]": 3.4, "at 12° from [10−1]": 8.4, "at 5° from [1−11]": 41}, "electron_density_of_states_mass_mₑ": 10, "effective_density_of_conduction_states_at_300_K_per_cm3": 8.3e+20, "distance_to_the_next_conduction_band_of_its_spin_eV": 0.0, "hole_mass_mₑ": 23, "hole_masses_by_direction_mₑ": {"at 9° from [110]": 13, "at 16° from [1−11]": 24, "at 17° from [10−1]": "over 50"}, "hole_density_of_states_mass_mₑ": 15, "effective_density_of_valence_states_at_300_K_per_cm3": 1.5e+21, "distance_to_the_next_valence_band_of_its_spin_eV": 0.51}, "ground_state": {"method": "r²SCAN", "program": "dft", "energy_above_hull_meV_per_atom": 75, "magnetic_order": "antiferromagnetic"}, "notes_on_the_results": {"notes": ["Holes: 13.0 mₑ at 9° from [110], 24.5 at 16° from [1−11] and 72 at 17° from [10−1], with a harmonic mean of 22.8. Their density-of-states mass, with all bands and valleys, is 15.0 mₑ. At the edge's own wavevector, the next band of its spin lies 0.74 eV lower. Among the states within 0.1 eV of the edge, that vertical distance falls to about 0.51 eV.", "The gap of these bands, 1.63 eV, is well under HSE06's, 3.34, so their edges may be other states than the real ones, or have other shapes.", "The magnetic cell is twice as large as the crystal's primitive cell. That folds the bands, so the next band can be the same one, brought from another wavevector.", "The remaining notes are on the crystal's structure and ground state.", "The crystal's relaxation moved far from the starting structure.", "Without a U, the gap in r²SCAN of a compound with moments on an open d shell can be several times too narrow."], "on_the_method": {"known_error": "We have no test on magnets or on bands as narrow as its electrons' and holes', whose masses depend strongly on the functional, and whose real carriers often hop as small polarons."}}, "run_times": {"this_property": ["r²SCAN single point with band energies, 6 runs (16 atoms, 192 k-points, spin-polarised): from 16 s (bands at 14 k-points) to 54 s (bands at 320 k-points) on 16 vCPUs (AMD EPYC), summing to 3.2 min.", "BoltzTraP2, band interpolation and Boltzmann transport (16 atoms, 6 bands, 413 irreducible k-points): 6 s on 4 vCPUs (AMD EPYC).", "Together these used 52 vCPU-minutes."]}}